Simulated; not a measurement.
{"formula": "C9H5ClCrO3", "space_group": "P2_12_12_1", "property": "relaxed structure and formation energy", "method": {"name": "r²SCAN+rVV10", "program": "dft", "known_error": "On molecular and organic crystals with hydrogen in our tests, none with a Hubbard U, it put 14 formation energies 0.1 eV per atom below their measured enthalpies, and made volumes 5% too small, on average. Its competing phases and elements may have used any of our builds. Put on one zero, their energies agreed within 0.13 meV per atom in nine of ten, but about one magnetic run in fifty ended in another state."}, "notes": ["The hull is built from a list of measured and predicted phases of these elements, in the same method. Most of those were relaxed by a learned potential and then loosely by DFT, which in a few left the potential's cell as it was.", "In our tests the cohesive energies of 22 transition metals missed by 0.4 eV per atom on average, and a compound carries its elements' errors in proportion.", "The formation energy leaves out zero-point energy, which matters with so much hydrogen.", "The cohesive energy is relative to free atoms, and not to free molecules.", "An organic compound can lie far above the hull and still keep, since its bonds change only over high barriers.", "The groups are judged by their atoms' distances, and leave out bonds to metals.", "A label such as H1 counts that element's sites, in the structure's order.", "Our list of phases has no other structure of this formula, so none was compared.", "In a crystal of molecules, the gap in r²SCAN+rVV10 was typically 35 to 45% narrower than by G₀W₀ in our tests."], "values": {"formation_energy_eV_per_atom": -0.296, "energy_above_hull_meV_per_atom": 403, "cohesive_energy_eV_per_atom": 5.28, "band_gap_eV": 3.08, "gap_is_direct": true, "least_direct_gap_eV": 3.08, "density_g_per_cm3": 1.87, "volume_Å3_per_atom": 11.61, "magnetic_order": "none", "covalent_groups_of_non_metals_per_formula_unit": {"C6H5Cl": 1, "CO": 3}, "dimensions_of_bonding": 0, "is_polar": false, "nearest_neighbours_Å": {"H–C": 1.08, "C–O": 1.16, "C–C": 1.41, "C–Cl": 1.73, "Cr–C": 1.81}, "neighbours": {"Cr": "9 C (3 at 1.81 to 1.82 and 6 at 2.20 to 2.24 Å)", "H1, H2, H3, H4 and H5": "1 C at 1.08 Å", "C1, C2, C3, C4 and C5": "1 H at 1.08 Å, 2 C at 1.41 Å (C–C–C 118 to 121°) and 1 Cr at 2.20 to 2.24 Å", "C6": "2 C at 1.41 Å (122° apart), 1 Cl at 1.73 Å and 1 Cr at 2.23 Å", "C7, C8 and C9": "1 O at 1.16 Å and 1 Cr at 1.81 to 1.82 Å (O–C–Cr 178 to 179°)", "O1, O2 and O3": "1 C at 1.16 Å", "Cl": "1 C at 1.73 Å"}, "lowest_mixture_of_other_formulas": [{"formula": "C", "share_of_atoms": 0.461}, {"formula": "CrCl3·6H2O", "space_group": "R-3c", "share_of_atoms": 0.322, "formation_energy_eV_per_atom": -1.196, "structure_is_from": "the Materials Project"}, {"formula": "CrO(OH)", "space_group": "Pmn2_1", "share_of_atoms": 0.14, "formation_energy_eV_per_atom": -1.982, "structure_is_from": "the Materials Project"}, {"formula": "CH4", "space_group": "I-43m", "share_of_atoms": 0.066, "formation_energy_eV_per_atom": -0.258, "structure_is_from": "the Materials Project"}, {"formula": "CrCl3", "space_group": "R-3", "share_of_atoms": 0.012, "formation_energy_eV_per_atom": -1.594, "structure_is_from": "the Materials Project"}], "energy_above_that_mixture_meV_per_atom": 403}, "structure": {"cell": {"a": 7.022, "b": 10.532, "c": 11.928}, "sites": [["Cr", "4a", 0.1507, 0.026, 0.4344], ["H", "4a", 0.0115, 0.2637, 0.3261], ["H", "4a", 0.0266, 0.1128, 0.6619], ["H", "4a", 0.0963, 0.2885, 0.5282], ["H", "4a", 0.1361, 0.4155, 0.9044], ["H", "4a", 0.1546, 0.5692, 0.2399], ["C", "4a", 0.0167, 0.6049, 0.9249], ["C", "4a", 0.0249, 0.6902, 0.1142], ["C", "4a", 0.0224, 0.2046, 0.4997], ["C", "4a", 0.1089, 0.4932, 0.9612], ["C", "4a", 0.1195, 0.5803, 0.1525], ["C", "4a", 0.1594, 0.483, 0.0753], ["C", "4a", 0.1596, 0.9987, 0.0359], ["C", "4a", 0.174, 0.9172, 0.8345], ["C", "4a", 0.1967, 0.8683, 0.3791], ["O", "4a", 0.0389, 0.0123, 0.1011], ["O", "4a", 0.0614, 0.8821, 0.7702], ["O", "4a", 0.2283, 0.7693, 0.3411], ["Cl", "4a", 0.2257, 0.6525, 0.6221]], "relaxed_in": "r²SCAN+rVV10", "before_relaxation": {"source": "a measured one from the Crystallography Open Database", "space_group": "P2_12_12_1", "cell": {"a": 7.116, "b": 10.763, "c": 12.105}, "sites": [["Cr", "4a", 0.1522, 0.0252, 0.4332], ["H", "4a", 0.0097, 0.2507, 0.3368], ["H", "4a", 0.0229, 0.1057, 0.6461], ["H", "4a", 0.082, 0.2734, 0.5261], ["H", "4a", 0.1306, 0.4248, 0.9153], ["H", "4a", 0.1443, 0.5721, 0.2275], ["C", "4a", 0.0131, 0.5992, 0.9293], ["C", "4a", 0.0206, 0.6859, 0.113], ["C", "4a", 0.0259, 0.1992, 0.4992], ["C", "4a", 0.1029, 0.4907, 0.9649], ["C", "4a", 0.1107, 0.5792, 0.1518], ["C", "4a", 0.1506, 0.4834, 0.078], ["C", "4a", 0.1577, 0.9992, 0.0331], ["C", "4a", 0.174, 0.9172, 0.8342], ["C", "4a", 0.1989, 0.8696, 0.3778], ["O", "4a", 0.0375, 0.0119, 0.0964], ["O", "4a", 0.0628, 0.8805, 0.772], ["O", "4a", 0.2319, 0.7721, 0.3412], ["Cl", "4a", 0.2363, 0.6493, 0.6276]]}}, "measured": ["Measured at 150 K: a = 7.116 Å, b = 10.763 Å and c = 12.105 Å (Brisdon et al., Acta Crystallographica C, 2003; COD 2013426). The relaxed volume is 4.8% smaller. In the measured cell, the relaxed fractional coordinates put every atom but H within 0.11 Å of its measured place, and every H within 0.21 Å. A measured place of H is often rough, above all where it was found with X-rays, which hardly see H and put it too near the atom that it is bonded to."], "notes_on_the_results": {"notes": ["DFT reaches this structure both by itself and after a learned potential has taken the relaxation's first steps. No distortion of lower symmetry was looked for, except any that an order of spins or orbitals brings, so the crystal may be unstable against one.", "The strongest bonds, judged by their lengths, form separate CrH₅C₉O₃Cl groups, and the shortest contact between those is H–O at 2.29 Å. Between atoms other than H it is C–O at 3.10 Å.", "The formation energy is relative to antiferromagnetic bcc Cr, H₂ molecules, graphite, O₂ molecules and Cl₂ molecules.", "No moments survive from a start with parallel spins.", "The band gap is direct, at Γ."]}, "run_times": {"relaxation_and_ground_state": ["The learned potential PET-OMat, first guess at the structure, which DFT may not use (76 atoms): 27 s on 4 vCPUs (Intel Xeon).", "r²SCAN+rVV10 single point, 2 runs (76 atoms, 12 k-points, spin-polarised): 28 to 33 s each on 16 vCPUs (Intel Xeon).", "r²SCAN+rVV10 relaxation, 5 runs (76 atoms): from 21 s (12 k-points, 2 steps) to 1.9 min (12 k-points, 12 steps) on 16 vCPUs (Intel Xeon), summing to 3.8 min.", "r²SCAN+rVV10 single point with band energies, 2 runs (76 atoms, 12 k-points): 13 s (bands at 4 k-points) and 63 s (bands at 45 k-points) on 16 vCPUs (Intel Xeon).", "Together these used 99 vCPU-minutes."]}}